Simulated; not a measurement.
{"material": "Fm-3m Ag(111) on P4/mbm Nb₃B₂(110)", "family": "joints between two conductors", "design": {"substrate": "Nb3B2", "film": "Ag", "fit": 1}, "method": "One abrupt interface between two stoichiometric slabs in vacuum, at 0 K, with the film strained to the substrate. Indices are on the axes of each space group's standard setting. Each crystal was relaxed beforehand in r²SCAN+rVV10 in VASP. The learned potential PET-MAD ranked its faces and endings, and with D3 chose the arrangement, and but for magnetic metals and some other magnets set the film's thinning and inner displacements and each slab's far face, which DFT holds as they are. r²SCAN+rVV10 in our DFT code (PAW, 480 eV, dipole correction) relaxed up to 6 Å on each side of the interface, and the same atoms of each slab alone, for up to three pairs of endings. The values are those of the pair with the highest work of separation less the cost of its two cuts, which is the potential's less what the bare slabs gain in DFT.", "check_against_measurements": {"summary": "The works were compared with published values for 30 pairs. The 6 pairs of solid elements, whose values rest on estimated surface energies, were 0.27 J/m² off (root mean square), but the 24 of a metal on a carbide, nitride or boride, mostly measured as liquid drops and then raised by 28% (the median by which the solid metals' calculated surface energies exceed their liquids' measured surface tensions), were 1.3 J/m² too high on average, and their differences hardly beat predicting none (1.15 against 1.26 J/m²). The work functions of 41 faces, nearly all of elements, were 0.31 eV off, and 0.11 eV too low on average. Works between other compounds, and the distance, are unchecked. About a fifth of the library was added after this comparison: most of its magnets, ordered alloys and semimetals, every crystal of over 24 atoms, and those with Pr, Nd or a noble gas.", "properties": {"work of separation": {"bar": "missed, with an error in a change of 1.18 J/m², against a bar of 0.45 and 1.44 for predicting no change", "least_change_taken_as_resolved": "1.45 J/m²"}, "contact potential": {"bar": "missed, with an error in a change of 0.41 eV, against a bar of 0.30 and 0.82 for predicting no change", "least_change_taken_as_resolved": "0.45 eV"}}}, "warnings": ["Nothing tests how far the two crystals would react in time, or whether this interface could be grown. Other faces, endings or oxygen contents can give very different values."], "substrate": {"formula": "Nb3B2", "space_group": "P4/mbm", "lattice_lengths_A": [6.195, 6.195, 3.289], "face": "(110)", "cells_in_the_ending": 1, "outer_planes_before_relaxing": "Nb, Nb₂ at 0.6 Å, Nb at 1.3 Å, B at 1.9 Å", "on_the_relaxed_bare_face": "each element's outermost atom lies at a depth of 0.0 Å for Nb and 1.7 Å for B", "bare_work_function_eV": 4.78}, "film": {"formula": "Ag", "space_group": "Fm-3m", "lattice_lengths_A": [4.083, 4.083, 4.083], "face": "(111)", "cells_in_the_ending": 1, "outer_planes_before_relaxing": "Ag, Ag at 2.4 Å", "note": "The lattice lengths are the unstrained crystal's, and the bare levels the strained film's.", "bare_work_function_eV": 4.48}, "fit": "12 cells of Ag(111) on 3 of Nb₃B₂(110), with [01-1] along [1-10], in 86.4 Å² and 150 atoms; the film is strained by +1.2% and −1.3% in the plane and +0.2% along its normal", "values": {"work_of_separation_J_per_m2": 2.87, "shortest_distance_across_A": 2.68, "contact_potential_eV": -0.3}, "standard_errors": {}, "definitions": {"work_of_separation_J_per_m2": "The energy to part the interface into two relaxed slabs, with the film still strained.", "shortest_distance_across_A": "The shortest distance between an atom of the substrate and one of the film.", "contact_potential_eV": "The film's work function less the substrate's, on the bare faces that join."}, "search": ["the learned potential PET-MAD, with D3's dispersion, relaxed 30 placings of 3 pairs of endings, and has a work of separation of 3.11 J/m² for this one", "Nb₃B₂ ends, before relaxing and in one cell of its face, in Nb, Nb₂ at 0.6 Å, Nb at 1.3 Å, B at 1.9 Å"], "other_endings": ["in the same DFT with Nb₃B₂ ending in B, Nb₂B₂ at 0.9 Å, B at 1.8 Å, Nb at 2.5 Å, which ranks 0.38 J/m² behind: contact potential −0.34 eV and work of separation 2.48 J/m², with a bare work function of 4.82 eV for Nb₃B₂ and Ag–B nearest across (its joined cell's furthest atom, of Ag, moved 1.14 Å)", "in the same DFT with Nb₃B₂ ending in Nb, Nb at 0.6 Å, B at 1.3 Å, Nb₂B₂ at 2.2 Å (the cut goes through a plane of Nb₂, and leaves it partly filled, with Nb), which ranks 0.60 J/m² behind: contact potential +0.75 eV and work of separation 2.34 J/m², with a bare work function of 3.73 eV for Nb₃B₂ and Ag–B nearest across (its joined cell's furthest atom, of Ag, moved 1.68 Å; less sure, for a rearranged joined cell)"], "bonding": "shortest distance across 2.68 Å (Ag–Nb, the film's atom first); contacts within 1.17 times their covalent radii and 0.7 Å of both atoms' shortest: Ag–Nb 35.9 per nm² at 2.68–3.45 Å", "structure": {"cell_A": [[0.0, 8.761, 0.0], [-9.867, 0.0, 0.0], [0.0, 0.0, 38.4]], "symbols": "B Nb Nb B B B Nb Nb Nb Nb B Nb Nb B B B Nb Nb Nb Nb B Nb Nb B B B Nb Nb Nb Nb B Nb Nb B B B Nb Nb Nb Nb B Nb Nb B B B Nb Nb Nb Nb B Nb Nb B B B Nb Nb Nb Nb B Nb Nb B B B Nb Nb Nb Nb B Nb Nb B B B Nb Nb Nb Nb B Nb Nb B B B Nb Nb Nb Nb Ag Ag Ag Ag Ag Ag Ag Ag Ag Ag Ag Ag Ag Ag Ag Ag Ag Ag Ag Ag Ag Ag Ag Ag Ag Ag Ag Ag Ag Ag Ag Ag Ag Ag Ag Ag Ag Ag Ag Ag Ag Ag Ag Ag Ag Ag Ag Ag Ag Ag Ag Ag Ag Ag Ag Ag Ag Ag Ag Ag", "substrate_atoms": 90, "positions_from_the_learned_potential_A": [[-6.58, 2.19, 7.35], [-4.93, 3.7, 7.98], [-4.93, 0.68, 7.98], [-6.58, 5.7, 8.19], [-6.58, 7.45, 8.2], [-6.58, 2.19, 9.05], [-4.93, 6.57, 9.58], [-6.58, 0.02, 10.2], [-6.58, 4.36, 10.2], [-4.93, 2.19, 10.84], [-6.58, 6.57, 11.5], [-4.93, 8.14, 12.41], [-4.93, 5.01, 12.41], [-6.58, 1.27, 12.41], [-6.58, 3.12, 12.41], [-6.58, 6.57, 13.33], [-4.93, 2.19, 13.97], [-6.58, 4.39, 14.59], [-6.58, 8.75, 14.59], [-4.93, 6.57, 15.2], [-6.58, 2.19, 15.83], [-4.93, 3.75, 16.75], [-4.93, 0.63, 16.75], [-6.59, 5.64, 16.81], [-6.59, 7.5, 16.81], [-6.59, 2.19, 17.67], [-4.93, 6.57, 18.21], [-6.53, 0.02, 19.06], [-6.52, 4.36, 19.06], [-4.93, 2.19, 19.4], [-3.29, 2.19, 7.35], [-1.64, 3.7, 7.98], [-1.64, 0.68, 7.98], [-3.29, 5.7, 8.19], [-3.29, 7.45, 8.2], [-3.29, 2.19, 9.05], [-1.64, 6.57, 9.58], [-3.29, 0.02, 10.2], [-3.29, 4.36, 10.2], [-1.64, 2.19, 10.84], [-3.29, 6.57, 11.5], [-1.64, 8.14, 12.41], [-1.64, 5.01, 12.41], [-3.29, 1.27, 12.41], [-3.29, 3.12, 12.41], [-3.29, 6.57, 13.33], [-1.64, 2.19, 13.97], [-3.29, 4.39, 14.59], [-3.29, 8.75, 14.59], [-1.64, 6.57, 15.22], [-3.29, 2.19, 15.83], [-1.65, 3.76, 16.75], [-1.65, 0.62, 16.75], [-3.28, 5.64, 16.8], [-3.28, 7.5, 16.8], [-3.28, 2.19, 17.66], [-1.66, 6.57, 18.31], [-3.34, 0.02, 19.05], [-3.34, 4.35, 19.05], [-1.58, 2.19, 19.38], [-9.86, 2.19, 7.35], [-8.22, 3.7, 7.98], [-8.22, 0.68, 7.98], [-9.87, 5.7, 8.19], [-9.87, 7.45, 8.2], [-0.0, 2.19, 9.05], [-8.22, 6.57, 9.58], [-9.87, 0.02, 10.2], [-9.87, 4.36, 10.2], [-8.22, 2.19, 10.84], [-0.0, 6.57, 11.5], [-8.22, 8.14, 12.41], [-8.22, 5.01, 12.41], [0.0, 1.27, 12.41], [0.0, 3.12, 12.41], [0.0, 6.57, 13.33], [-8.22, 2.19, 13.97], [-9.87, 4.39, 14.59], [-9.87, 8.75, 14.59], [-8.22, 6.57, 15.22], [-0.0, 2.19, 15.83], [-8.22, 3.76, 16.75], [-8.22, 0.62, 16.75], [-0.0, 5.65, 16.83], [-0.0, 7.49, 16.83], [-0.0, 2.19, 17.64], [-8.21, 6.57, 18.31], [-0.0, 8.75, 19.05], [-9.87, 4.39, 19.06], [-8.29, 2.19, 19.38], [-8.09, 6.55, 31.05], [-7.29, 8.01, 28.68], [-6.49, 6.55, 26.34], [-8.22, 6.55, 23.91], [-7.5, 7.99, 21.55], [-3.15, 6.55, 31.05], [-2.35, 8.01, 28.68], [-1.56, 6.55, 26.34], [-3.29, 6.56, 23.78], [-2.26, 8.02, 21.49], [-5.62, 5.09, 31.05], [-4.82, 6.55, 28.68], [-4.02, 5.09, 26.34], [-5.76, 5.15, 23.96], [-4.88, 6.56, 21.04], [-8.09, 3.63, 31.05], [-7.29, 5.09, 28.68], [-6.49, 3.63, 26.34], [-8.15, 3.62, 24.0], [-7.52, 5.11, 21.55], [-0.69, 5.09, 31.05], [-9.75, 6.55, 28.68], [-8.96, 5.09, 26.34], [-0.76, 5.13, 23.94], [-9.82, 6.57, 21.07], [-3.15, 3.63, 31.05], [-2.35, 5.09, 28.68], [-1.56, 3.63, 26.34], [-3.22, 3.73, 24.03], [-2.26, 5.11, 21.5], [-5.62, 2.17, 31.05], [-4.82, 3.63, 28.68], [-4.02, 2.17, 26.34], [-5.58, 2.17, 24.04], [-4.89, 3.9, 21.68], [-8.09, 0.71, 31.05], [-7.29, 2.17, 28.68], [-6.49, 0.71, 26.34], [-8.14, 0.72, 24.0], [-7.08, 2.18, 21.77], [-0.69, 2.17, 31.05], [-9.75, 3.63, 28.68], [-8.96, 2.17, 26.34], [-0.81, 2.17, 24.05], [-9.83, 3.53, 21.73], [-3.15, 0.71, 31.05], [-2.35, 2.17, 28.68], [-1.56, 0.71, 26.34], [-3.23, 0.62, 24.02], [-2.73, 2.18, 21.81], [-5.62, 8.01, 31.05], [-4.82, 0.71, 28.68], [-4.02, 8.01, 26.34], [-5.75, 7.96, 23.96], [-4.89, 0.46, 21.67], [-0.69, 8.01, 31.05], [-9.75, 0.71, 28.68], [-8.96, 8.01, 26.34], [-0.76, 7.98, 23.93], [-9.81, 0.82, 21.73]], "relaxed_positions_A": [[-6.58, 2.19, 7.35], [-4.93, 3.7, 7.98], [-4.93, 0.68, 7.98], [-6.58, 5.7, 8.19], [-6.58, 7.45, 8.2], [-6.58, 2.19, 9.05], [-4.93, 6.57, 9.58], [-6.58, 0.02, 10.2], [-6.58, 4.36, 10.2], [-4.93, 2.19, 10.84], [-6.58, 6.57, 11.5], [-4.93, 8.14, 12.41], [-4.93, 5.01, 12.41], [-6.58, 1.27, 12.41], [-6.58, 3.12, 12.41], [-6.58, 6.57, 13.33], [-4.93, 2.19, 13.97], [-6.58, 4.39, 14.6], [-6.58, 8.75, 14.6], [-4.93, 6.57, 15.21], [-6.58, 2.19, 15.86], [-4.94, 3.75, 16.78], [-4.94, 0.63, 16.78], [-6.59, 5.63, 16.81], [-6.59, 7.51, 16.81], [-6.59, 2.19, 17.71], [-4.94, 6.57, 18.19], [-6.54, 0.01, 19.09], [-6.54, 4.38, 19.09], [-4.93, 2.19, 19.42], [-3.29, 2.19, 7.35], [-1.64, 3.7, 7.98], [-1.64, 0.68, 7.98], [-3.29, 5.7, 8.19], [-3.29, 7.45, 8.2], [-3.29, 2.19, 9.05], [-1.64, 6.57, 9.58], [-3.29, 0.02, 10.2], [-3.29, 4.36, 10.2], [-1.64, 2.19, 10.84], [-3.29, 6.57, 11.5], [-1.64, 8.14, 12.41], [-1.64, 5.01, 12.41], [-3.29, 1.27, 12.41], [-3.29, 3.12, 12.41], [-3.29, 6.57, 13.33], [-1.64, 2.19, 13.97], [-3.29, 4.39, 14.6], [-3.29, 8.75, 14.6], [-1.64, 6.57, 15.22], [-3.29, 2.19, 15.86], [-1.65, 3.76, 16.78], [-1.65, 0.62, 16.78], [-3.28, 5.63, 16.81], [-3.28, 7.51, 16.81], [-3.28, 2.19, 17.71], [-1.65, 6.57, 18.29], [-3.33, 0.01, 19.07], [-3.33, 4.37, 19.07], [-1.59, 2.19, 19.41], [-9.86, 2.19, 7.35], [-8.22, 3.7, 7.98], [-8.22, 0.68, 7.98], [-9.87, 5.7, 8.19], [-9.87, 7.45, 8.2], [-0.0, 2.19, 9.05], [-8.22, 6.57, 9.58], [-9.87, 0.02, 10.2], [-9.87, 4.36, 10.2], [-8.22, 2.19, 10.84], [-0.0, 6.57, 11.5], [-8.22, 8.14, 12.41], [-8.22, 5.01, 12.41], [0.0, 1.27, 12.41], [0.0, 3.12, 12.41], [0.0, 6.57, 13.33], [-8.22, 2.19, 13.97], [-9.87, 4.39, 14.6], [-9.87, 8.75, 14.6], [-8.22, 6.57, 15.21], [-0.0, 2.19, 15.85], [-8.22, 3.76, 16.78], [-8.22, 0.62, 16.78], [-0.0, 5.64, 16.83], [-0.0, 7.5, 16.83], [-0.0, 2.19, 17.68], [-8.22, 6.57, 18.29], [-0.0, 8.74, 19.05], [-9.87, 4.4, 19.05], [-8.28, 2.19, 19.4], [-8.05, 6.56, 31.09], [-7.25, 8.02, 28.72], [-6.46, 6.56, 26.38], [-8.2, 6.56, 23.98], [-7.49, 7.99, 21.6], [-3.12, 6.56, 31.09], [-2.32, 8.02, 28.72], [-1.53, 6.56, 26.38], [-3.26, 6.56, 23.86], [-2.26, 8.0, 21.54], [-5.59, 5.1, 31.09], [-4.79, 6.56, 28.72], [-3.99, 5.1, 26.38], [-5.73, 5.14, 24.0], [-4.87, 6.56, 21.05], [-8.05, 3.64, 31.09], [-7.25, 5.1, 28.72], [-6.46, 3.64, 26.38], [-8.14, 3.63, 24.03], [-7.5, 5.12, 21.6], [-0.65, 5.1, 31.09], [-9.72, 6.56, 28.72], [-8.93, 5.1, 26.38], [-0.74, 5.13, 23.97], [-9.81, 6.56, 21.02], [-3.12, 3.64, 31.09], [-2.32, 5.1, 28.72], [-1.53, 3.64, 26.38], [-3.21, 3.73, 24.06], [-2.26, 5.12, 21.54], [-5.59, 2.18, 31.09], [-4.79, 3.64, 28.72], [-3.99, 2.18, 26.38], [-5.58, 2.18, 24.08], [-4.88, 3.91, 21.69], [-8.05, 0.72, 31.09], [-7.25, 2.18, 28.72], [-6.46, 0.72, 26.38], [-8.13, 0.72, 24.03], [-7.07, 2.18, 21.8], [-0.65, 2.18, 31.09], [-9.72, 3.64, 28.72], [-8.93, 2.18, 26.38], [-0.79, 2.18, 24.07], [-9.82, 3.54, 21.74], [-3.12, 0.72, 31.09], [-2.32, 2.18, 28.72], [-1.53, 0.72, 26.38], [-3.21, 0.62, 24.05], [-2.73, 2.18, 21.83], [-5.59, 8.02, 31.09], [-4.79, 0.72, 28.72], [-3.99, 8.02, 26.38], [-5.73, 7.97, 24.0], [-4.88, 0.45, 21.69], [-0.65, 8.02, 31.09], [-9.72, 0.72, 28.72], [-8.93, 8.02, 26.38], [-0.74, 7.98, 23.97], [-9.81, 0.82, 21.74]], "largest_force_eV_per_A": 0.021}, "run_times": ["structure search with the learned potential PET-MAD and D3 (150 atoms): 192 s on 16 vCPUs (Intel Xeon).", "r²SCAN+rVV10 relaxation of a slab in our DFT code, 7 runs (60 to 150 atoms): 44 to 400 s each on 16 vCPUs (AMD EPYC, Intel Xeon).", "r²SCAN+rVV10 single point of a slab in our DFT code, 7 runs (60 to 150 atoms): 54 to 440 s each on 16 vCPUs (AMD EPYC, Intel Xeon)."]}